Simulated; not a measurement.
{"material": "amorphous SiO₂/largely crystalline HfO₂ with an oxide layer of 75% Y and 25% B", "family": "dipole layers between amorphous silica and largely crystalline hafnia", "design": {"dopant": "Y", "codopant": "B", "share": 25}, "added_cations_1e14_per_cm2": {"B": 1.81, "Y": 5.44}, "method": "Learned potentials made this structure. NEP89 quenched the two films, and PET-MAD relaxed them, and then, with every mass set to 25 u, melted the middle of the stack at 5000 K, held it at 3200 K for 4.5 ps, cooled it to 1400 K in 9 ps and then to 100 K, and relaxed it. r²SCAN at 500 eV (PAW, Γ point, dipole correction) then relaxed it for up to 12 steps, towards 0.12 eV/Å. Atoms tagged 0 stayed where the potentials put them, and those tagged 2 moved as one body. The undoped stacks' and crystalline oxides' values were calculated beforehand in the DFT code, with the same PAW files. A threshold shift is the vacuum step of a blank, which is the same stack with a layer of HfO₂, less this stack's.", "check_against_measurements": "This method missed its check: for six elements, differences between mean shifts were 0.32 V off, where 0.25 was allowed and predicting no change gives 0.44. That supports a large change's direction, and not its size. The other quantities are unchecked. No measured shift was compared for B. Measured with Y alone, in other stacks: −0.14 V for 0.1 nm of its oxide, and −0.22 V for 0.7 nm (Zheng et al., IEEE Transactions on Electron Devices, 2022).", "limits": "There is no silicon channel, gate metal or fixed charge, and the layer was put at the interface by hand. The potentials have no explicit long-range electrostatics. PET-MAD's energies favour large dipoles more than r²SCAN's do, so it probably exaggerates differences between layers. The slab's free faces can set its gap. The melt's height is fixed by an assumed volume for each oxide, which the added thickness mostly repeats.", "note": "This is one small glass. Its step scatters from glass to glass by 0.6 to 1.2 V, depending on the layer, so only the mean of many is a prediction. A state's shares are as the DFT code divides it among the atoms, and another division would give other shares.", "zero_of_the_shifts": "The blank only adds HfO₂ to HfO₂, which should shift nothing, yet its vacuum step lies 0.26 ± 0.05 V from that of the stack with no layer, for an unknown cause. So the zero of these shifts is unsure by about that much, and those from the blank were mostly more negative than the measured ones.", "threshold_shift_of_all_cells_V": {"mean": -0.289, "standard_error": 0.069, "cells": 127, "mean_from_the_stack_with_no_layer": -0.021}, "r2SCAN": {"vacuum_step_hafnia_less_silica_eV": -0.478, "slab_gap_eV": 4.008, "highest_filled_state_shares": {"O": 0.95, "Si": 0.0, "Hf": 0.04, "B": 0.0, "Y": 0.01}, "lowest_empty_state_shares": {"O": 0.62, "Si": 0.33, "Hf": 0.02, "B": 0.0, "Y": 0.04}, "threshold_shift_V": -0.487, "largest_force_left_eV_per_angstrom": 0.114, "dopants": {"B": {"effective_coordination_number": 2.99, "oxygen_bond_angstrom": 1.376, "share_of_its_oxygens_on_Si": 0.67, "share_of_its_oxygens_on_Hf": 0.17}, "Y": {"effective_coordination_number": 5.38, "oxygen_bond_angstrom": 2.275, "share_of_its_oxygens_on_Si": 0.54, "share_of_its_oxygens_on_Hf": 0.62}}, "Si_O_Si_bridges": 39, "oxygens_on_one_Si": 18, "O_O_bonds": 0}, "HSE06_on_that_structure": {"vacuum_step_hafnia_less_silica_eV": -0.55, "slab_gap_eV": 4.98}, "structure_from_the_learned_potentials": {"cell_angstrom": [10.5, 10.5, 29.0], "elements": "O Si Si Si O O O Si O O O O O O O Si O O Si Si O O Si O O Si O O Si O Si O Si O Si O O O Si O O O O O Si Si O O O Si O O O O Si O O Si O O O O O Si O Si O Si Si Si O O O O Hf O O O Hf Hf O Hf O Hf Hf O O Hf O O O O Hf O O O O Hf Hf O O O Hf O O Hf O O O O Hf O Hf Hf O O Hf Hf Hf O O O O O O O O O Hf O O Hf Hf Hf Hf O O O O Hf O O O O O O O O B Y O O O Y Y Y O Y B O O O Y O", "tags": "00010101100101010011101101110001011110000001000010010101011110101100010112121211111222221212111212222222112122211212121121221211112122121122211111111111111111111111", "positions_angstrom": [[7.743, 0.365, 5.555], [9.655, 6.299, 8.174], [7.18, 1.645, 6.43], [9.22, 6.17, 11.17], [1.966, 5.513, 5.757], [2.788, 3.876, 9.686], [10.245, 7.582, 7.389], [2.476, 9.089, 10.286], [3.293, 2.393, 11.987], [6.762, 8.245, 5.361], [7.498, 1.3, 8.008], [9.691, 0.795, 10.383], [8.402, 5.485, 7.523], [2.91, 4.244, 16.307], [0.429, 5.288, 8.095], [6.735, 8.761, 15.334], [3.124, 0.401, 6.782], [3.268, 7.054, 7.519], [8.922, 7.332, 13.9], [2.4, 3.434, 11.181], [6.556, 7.052, 11.073], [9.973, 4.476, 5.804], [5.632, 5.774, 10.879], [8.451, 4.752, 11.301], [5.882, 6.712, 7.348], [9.858, 2.26, 16.751], [8.893, 7.39, 12.225], [7.331, 10.387, 10.15], [1.796, 0.036, 7.651], [5.55, 1.588, 6.231], [4.544, 6.226, 8.106], [1.595, 10.43, 10.918], [3.195, 3.532, 8.198], [9.203, 6.744, 9.656], [1.477, 8.04, 14.442], [5.137, 8.343, 15.342], [10.037, 3.526, 15.796], [1.057, 1.199, 8.546], [6.973, 10.341, 8.557], [4.412, 6.795, 5.221], [4.245, 4.676, 7.724], [9.366, 8.758, 5.369], [4.045, 2.17, 8.307], [2.449, 4.923, 11.872], [7.913, 9.271, 5.95], [8.308, 4.665, 6.126], [7.144, 5.593, 5.322], [2.264, 9.379, 8.697], [3.891, 9.354, 10.962], [2.872, 6.86, 5.942], [5.365, 10.351, 8.199], [4.564, 6.269, 9.732], [7.734, 9.245, 7.598], [1.931, 7.597, 10.742], [6.051, 6.814, 5.736], [0.984, 2.585, 10.916], [7.751, 3.126, 6.1], [8.24, 1.138, 10.96], [10.339, 8.034, 14.407], [5.866, 3.102, 13.14], [0.604, 2.343, 17.902], [1.903, 3.441, 7.186], [5.148, 5.297, 12.376], [0.908, 4.65, 6.663], [0.218, 5.822, 11.59], [1.705, 6.364, 11.819], [0.64, 10.018, 6.68], [0.274, 8.526, 6.189], [4.538, 0.976, 7.349], [0.744, 1.167, 10.172], [1.712, 7.989, 5.551], [7.647, 7.952, 16.361], [5.617, 6.234, 17.747], [2.134, 5.882, 21.958], [2.027, 0.784, 18.474], [10.108, 2.387, 21.751], [8.833, 7.853, 19.444], [2.135, 9.383, 21.96], [4.79, 2.243, 19.653], [4.74, 6.002, 19.631], [0.748, 0.762, 20.142], [9.748, 5.826, 19.553], [3.564, 9.048, 17.741], [3.601, 9.382, 23.358], [6.265, 0.639, 22.256], [7.381, 2.39, 21.958], [4.853, 5.888, 21.774], [6.265, 7.636, 22.256], [2.274, 7.679, 15.864], [4.896, 0.636, 23.73], [2.803, 0.914, 16.632], [7.711, 4.139, 23.775], [9.98, 9.527, 19.685], [8.646, 2.792, 17.803], [3.002, 2.809, 18.792], [7.378, 9.388, 21.961], [2.246, 9.504, 14.191], [3.601, 2.381, 23.358], [8.858, 2.387, 23.339], [10.15, 7.637, 23.705], [7.71, 0.64, 23.774], [10.106, 5.886, 21.751], [3.6, 5.882, 23.356], [4.853, 9.387, 21.775], [0.79, 7.626, 20.12], [4.872, 9.395, 19.555], [2.453, 7.631, 23.774], [4.455, 0.874, 14.729], [2.453, 4.132, 23.774], [4.896, 7.633, 23.731], [1.021, 0.632, 22.239], [0.949, 9.472, 18.253], [2.026, 7.658, 18.52], [1.021, 4.132, 22.236], [5.494, 4.15, 20.027], [2.452, 0.631, 23.779], [9.685, 2.552, 19.686], [8.858, 5.886, 23.338], [1.8, 4.253, 17.976], [0.738, 4.128, 19.918], [10.151, 4.134, 23.707], [6.832, 2.52, 15.581], [10.148, 0.636, 23.706], [4.896, 4.135, 23.732], [6.083, 7.532, 20.063], [4.854, 2.389, 21.775], [5.996, 0.634, 20.178], [3.53, 7.742, 19.89], [3.552, 9.745, 15.804], [5.518, 2.015, 17.834], [2.136, 2.38, 21.96], [7.243, 7.454, 18.22], [1.02, 7.633, 22.236], [8.857, 9.386, 23.338], [6.504, 1.336, 13.918], [7.38, 5.887, 21.959], [3.15, 5.795, 18.355], [8.813, 0.59, 19.311], [7.711, 7.636, 23.773], [6.265, 4.138, 22.257], [10.106, 9.386, 21.751], [5.581, 10.38, 12.763], [3.542, 0.462, 19.678], [8.708, 4.173, 20.106], [6.366, 4.46, 10.219], [8.608, 5.926, 14.535], [0.676, 6.01, 18.047], [6.343, 9.369, 18.173], [5.382, 4.362, 13.389], [6.835, 8.939, 11.87], [7.992, 0.774, 12.501], [7.565, 8.35, 13.947], [7.748, 2.6, 10.57], [3.489, 0.35, 12.554], [7.395, 0.841, 17.422], [4.438, 2.637, 16.062], [6.864, 10.359, 15.423], [8.121, 4.495, 16.111], [7.516, 3.94, 10.706], [1.978, 7.004, 13.299], [5.119, 4.738, 14.716], [9.444, 0.799, 16.354], [4.1, 6.156, 16.064], [8.391, 5.759, 17.972]]}, "structure_after_r2SCAN": {"cell_angstrom": [10.5, 10.5, 29.0], "elements": "O Si Si Si O O O Si O O O O O O O Si O O Si Si O O Si O O Si O O Si O Si O Si O Si O O O Si O O O O O Si Si O O O Si O O O O Si O O Si O O O O O Si O Si O Si Si Si O O O O Hf O O O Hf Hf O Hf O Hf Hf O O Hf O O O O Hf O O O O Hf Hf O O O Hf O O Hf O O O O Hf O Hf Hf O O Hf Hf Hf O O O O O O O O O Hf O O Hf Hf Hf Hf O O O O Hf O O O O O O O O B Y O O O Y Y Y O Y B O O O Y O", "tags": "00010101100101010011101101110001011110000001000010010101011110101100010112121211111222221212111212222222112122211212121121221211112122121122211111111111111111111111", "positions_angstrom": [[7.743, 0.365, 5.555], [9.655, 6.299, 8.174], [7.18, 1.645, 6.43], [9.033, 6.333, 11.168], [1.966, 5.513, 5.757], [2.788, 3.905, 9.68], [10.245, 7.582, 7.389], [2.379, 9.145, 10.304], [3.08, 2.683, 12.121], [6.762, 8.245, 5.361], [7.498, 1.3, 8.008], [9.611, 0.88, 10.345], [8.402, 5.485, 7.523], [2.513, 4.69, 15.995], [0.429, 5.288, 8.095], [6.361, 9.182, 15.038], [3.124, 0.401, 6.782], [3.268, 7.054, 7.519], [8.546, 7.721, 13.685], [2.242, 3.622, 11.158], [6.528, 7.242, 10.696], [9.973, 4.476, 5.804], [5.591, 5.963, 10.76], [8.27, 4.903, 11.275], [5.882, 6.712, 7.348], [9.418, 2.765, 16.453], [8.649, 7.646, 12.049], [7.253, 10.474, 10.17], [1.796, 0.036, 7.651], [5.55, 1.588, 6.231], [4.544, 6.226, 8.106], [1.57, 10.551, 10.874], [3.195, 3.532, 8.198], [9.221, 6.776, 9.628], [1.121, 8.381, 14.32], [4.755, 8.789, 15.018], [9.603, 4.061, 15.542], [1.057, 1.199, 8.546], [6.973, 10.341, 8.557], [4.412, 6.795, 5.221], [4.245, 4.676, 7.724], [9.366, 8.758, 5.369], [4.045, 2.17, 8.307], [2.258, 5.133, 11.787], [7.913, 9.271, 5.95], [8.308, 4.665, 6.126], [7.144, 5.593, 5.322], [2.264, 9.379, 8.697], [3.811, 9.325, 11.027], [2.872, 6.86, 5.942], [5.365, 10.351, 8.199], [4.419, 6.361, 9.701], [7.734, 9.245, 7.598], [1.716, 7.736, 10.785], [6.051, 6.814, 5.736], [0.881, 2.706, 10.823], [7.751, 3.126, 6.1], [8.164, 1.31, 10.911], [9.994, 8.385, 14.204], [5.685, 3.53, 12.963], [0.163, 2.834, 17.594], [1.903, 3.441, 7.186], [5.091, 5.761, 12.302], [0.908, 4.65, 6.663], [-0.023, 5.991, 11.775], [1.468, 6.534, 11.888], [0.64, 10.018, 6.68], [0.274, 8.526, 6.189], [4.538, 0.976, 7.349], [0.661, 1.259, 10.135], [1.712, 7.989, 5.551], [7.27, 8.396, 16.079], [5.172, 6.749, 17.46], [1.657, 6.412, 21.648], [1.586, 1.302, 18.182], [9.63, 2.917, 21.441], [8.382, 8.38, 19.147], [1.658, 9.912, 21.651], [4.314, 2.767, 19.34], [4.275, 6.519, 19.33], [0.293, 1.283, 19.832], [9.308, 6.333, 19.259], [3.159, 9.576, 17.525], [3.123, 9.911, 23.048], [5.788, 1.168, 21.946], [6.903, 2.919, 21.649], [4.375, 6.417, 21.464], [5.788, 8.166, 21.946], [1.85, 8.12, 15.79], [4.418, 1.165, 23.421], [2.359, 1.384, 16.319], [7.234, 4.668, 23.465], [9.543, 10.037, 19.376], [8.212, 3.29, 17.523], [2.518, 3.314, 18.51], [6.9, 9.918, 21.651], [1.902, 9.81, 13.973], [3.123, 2.911, 23.048], [8.38, 2.916, 23.029], [9.672, 8.166, 23.396], [7.232, 1.169, 23.464], [9.629, 6.415, 21.441], [3.122, 6.411, 23.046], [4.375, 9.917, 21.465], [0.325, 8.133, 19.807], [4.424, 9.916, 19.266], [1.975, 8.161, 23.464], [4.143, 1.156, 14.53], [1.975, 4.661, 23.464], [4.419, 8.163, 23.421], [0.544, 1.161, 21.929], [0.525, 9.978, 17.952], [1.577, 8.145, 18.219], [0.543, 4.661, 21.926], [5.03, 4.67, 19.72], [1.975, 1.161, 23.469], [9.241, 3.061, 19.388], [8.38, 6.415, 23.028], [1.334, 4.741, 17.634], [0.283, 4.644, 19.591], [9.674, 4.663, 23.397], [6.48, 2.913, 15.381], [9.671, 1.166, 23.397], [4.419, 4.665, 23.422], [5.621, 8.054, 19.761], [4.376, 2.918, 21.465], [5.54, 1.165, 19.853], [3.065, 8.231, 19.6], [3.151, 10.184, 15.618], [5.023, 2.498, 17.514], [1.658, 2.91, 21.65], [6.802, 7.964, 17.947], [0.543, 8.162, 21.926], [8.379, 9.916, 23.029], [6.376, 1.749, 13.698], [6.902, 6.417, 21.649], [2.702, 6.265, 18.042], [8.366, 1.088, 19.014], [7.233, 8.166, 23.463], [5.788, 4.667, 21.947], [9.628, 9.916, 21.441], [5.412, 10.991, 12.397], [3.084, 0.984, 19.4], [8.273, 4.681, 19.818], [6.212, 4.562, 10.183], [8.153, 6.352, 14.348], [0.226, 6.504, 17.734], [5.891, 9.868, 17.858], [5.235, 4.773, 13.283], [6.057, 9.097, 11.62], [7.959, 1.249, 12.484], [7.156, 8.735, 13.625], [7.706, 2.752, 10.368], [3.288, 0.639, 12.487], [6.949, 1.338, 17.166], [4.039, 3.054, 15.687], [6.55, 10.766, 15.15], [7.626, 4.962, 15.911], [7.396, 4.063, 10.626], [1.759, 7.208, 13.358], [4.894, 5.122, 14.592], [8.994, 1.31, 16.048], [3.691, 6.566, 15.816], [7.925, 6.258, 17.723]]}, "run_times": ["melt and quench of 2 cells with the learned potential PET-MAD, 64 runs (164 atoms): 1,966 to 5,581 s each on 4 vCPUs (AMD EPYC, Intel Xeon).", "r²SCAN relaxation, 127 runs (164 atoms): 121 to 955 s each on 16 vCPUs (AMD EPYC, Intel Xeon).", "HSE06 single point, 4 runs (164 atoms): 541 to 671 s each on 16 vCPUs (AMD EPYC)."]}